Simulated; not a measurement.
{"formula": "Y3Ga3Al2", "space_group": "Cmcm", "property": "Bader charges", "method": {"name": "r²SCAN, with Bader's analysis of the density", "program": "our DFT code", "known_error": "In our tests on over 100 crystals, our DFT code's and VASP's mean charges of an element differed by 0.01 e in the median, and by about 0.3 e at most, in perchlorates, where our DFT code's match a calculation with all the electrons."}, "notes": ["Sites are numbered by element in the order of the structure's list, and are given only where an element's atoms differ by 0.05 e or more.", "A Bader charge is not an oxidation state: in a salt it's usually smaller, and in an alloy it also counts how the atoms share the space.", "Our own script averages the atoms' charges, and gives any maximum of the density on a bond between two like atoms of a non-metal or metalloid to those atoms.", "Electrons between the atoms, as in an electride, count as an atom's unless the density has a maximum there."], "caution": "The crystal's structure or ground state is in some doubt; see the notes after the results.", "structure": {"cell": {"a": 4.298, "b": 10.946, "c": 14.471}, "sites": [["Y", "4c", 0, 0.1411, 0.25], ["Y", "8f", 0, 0.4268, 0.1147], ["Ga", "4c", 0, 0.8502, 0.25], ["Ga", "8f", 0, 0.1104, 0.0406], ["Al", "8f", 0, 0.2809, 0.5956]], "relaxed_in": "r²SCAN", "starting_structure": "a calculated one from the Alexandria database"}, "values": {"mean_charges_e": {"Y": 1.49, "Ga": -1.79, "Al": 0.46}, "charges_of_unlike_sites_e": {"Y1": 1.44, "Y2": 1.51, "Ga1": -1.93, "Ga2": -1.72}, "mean_basin_volumes_Å3": {"Y": 17.6, "Ga": 28.2, "Al": 16.4}}, "ground_state": {"method": "r²SCAN", "program": "our DFT code", "energy_above_hull_meV_per_atom": 24, "magnetic_order": "ferromagnetic", "kind_of_order_is_decided_in_this_method": false}, "notes_on_the_results": {"notes": ["The remaining notes are on the crystal's structure and ground state.", "The magnetic order is undecided, since the lowest states are too close to rank with confidence. DFT often gives a metal weak moments that the real one lacks, so this one's may not be real."]}, "run_times": {"this_property": ["Our DFT code, r²SCAN single point with Bader charges, 2 runs (16 atoms, 300 k-points, spin-polarised): 62 to 93 s each on 16 vCPUs (AMD EPYC)."]}}